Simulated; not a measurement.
{"material": "amorphous Ta₂O₅ on InSb", "family": "amorphous insulators on silicon, germanium and other cubic channels", "design": {"channel": "InSb", "host": "Ta", "guest": null, "share": 0.1, "nitrogen": 0}, "what": "one periodic stack of amorphous Ta₂O₅ and InSb(001), with two interfaces", "formula": "In48Ta48O132Sb40", "method": "A stack is periodic, with two abrupt interfaces on InSb(001), and has no native oxide, interlayer, hydrogen or fixed charge. Both of the channel's faces end in In. The insulator has just enough extra anions to take the electrons of the faces' cut bonds. The insulator was melted and quenched between the faces by the learned potential PET-MAD, with every mass set to 25 u, under restraints that keep the channel whole, its back bonds free of anions, the anions apart and the film unpolarised. Then r²SCAN relaxed it for up to about eight steps at one k-point, with the channel's inner planes held, and lined up the two sides by the potentials at their atoms. The insulator's edges are medians over 6 cells of the glass alone, which PET-MAD quenched and r²SCAN relaxed. They are from PBE0 with 1/ε∞ of exact exchange, in one snapshot of PET-MAD's zero-point and 300 K vibrations. The channel's edges are HSE06's at r²SCAN's lattice, with the valence edge raised as spin–orbit coupling raises r²SCAN's. The code is our DFT code, but for the channel's lattice and spin–orbit shift and the glass's ε∞, which are VASP's.", "check_against_measurements": {"summary": "This method failed its check, against internal photoemission from one group on 12 channels and photoemission from seven groups on silicon. Between channels, a change in the insulator's conduction edge over the channel's valence edge was 0.68 eV off (root mean square), where 0.5 was allowed and predicting no change gives 0.70. A change of insulator was 0.69 eV off for electrons, against 0.64, and 0.87 for holes, against 0.92. Without silica, both were about twice as far off as predicting no change. Against internal photoemission, the conduction edges of insulators other than silica lay 0.5 eV too low on silicon, on average, and 0.5 eV too high on germanium. Barriers for holes were 0.7 eV too high on average, and Al₂O₃'s and HfO₂'s on silicon 0.9 to 2.3 eV too high. Nine of the alloy channels weren't compared, SiGe among them. The channel's gap, which the barrier for electrons subtracts, is unchecked, as are the density, the permittivity and the bonds.", "properties": {}}, "caveats": ["The potential feels no long-range field, and it sets where the ions near the interface end up, and so the interface's dipole. Melting eight pairs again in r²SCAN moved their mean barriers by up to 0.7 eV, and the standard errors leave that out.", "A stack has a gap if r²SCAN gives it over 0.3 eV at its one k-point. The others are averaged in, and the mean is unsound if they are the majority.", "By our own rule, a cell is partly crystallised if its cations' strongest Bragg peak is over half a perfect crystal's. Glassy ones have 0.15 to 0.4 of it, and some lie between.", "The hybrid's gaps of these glasses can miss those of real films by about 2 eV either way. Silica's is 9.9 eV against a measured 8.9 (Afanas'ev and Stesmans, 2000)."], "caution": "Some of these results are doubtful; see the notes after them.", "this_stack": {"electron_barrier_ev": 2.154, "hole_barrier_ev": 3.508, "r2scan_gap_at_one_k_point_ev": 0.942}, "mean_of_all_stacks": {"electron_barrier_ev": 2.352, "hole_barrier_ev": 3.311, "percent_with_a_gap": 100.0}, "partly_crystallised": false, "strongest_bragg_peak_of_the_cations": 0.216, "mean_atom_of_the_channel_faces": {"bonds_to_insulator_anions": 2.375, "bonds_to_insulator_cations": 0.188, "bonds_along_the_face": 0.0, "share_with_under_four_bonds": 0.0}, "largest_force_left_ev_angstrom": 0.05, "quench_ps": 13.8, "structure_from_learned_potential": {"lattice_angstrom": [[13.113, 0.0, 0.0], [0.0, 13.113, 0.0], [0.0, 0.0, 35.485]], "sites_fractional": [["In", 0.9779, 0.9877, 0.4482], ["In", 0.2631, 0.2772, 0.4612], ["In", 0.0087, 0.5233, 0.4703], ["In", 0.2343, 0.6916, 0.4743], ["In", 0.475, 0.0157, 0.4596], ["In", 0.7155, 0.2734, 0.4851], ["In", 0.4885, 0.4831, 0.4548], ["In", 0.761, 0.7784, 0.4524], ["Sb", 0.1181, 0.3873, 0.418], ["Sb", 0.3671, 0.1415, 0.4115], ["Sb", 0.1347, 0.8608, 0.4202], ["Sb", 0.3739, 0.6324, 0.4155], ["Sb", 0.6376, 0.3688, 0.4186], ["Sb", 0.8592, 0.1473, 0.4208], ["Sb", 0.6175, 0.8972, 0.4152], ["Sb", 0.8807, 0.6299, 0.4148], ["In", 0.9983, 0.2508, 0.3722], ["In", 0.2456, 0.9959, 0.3715], ["In", 0.0067, 0.7545, 0.3695], ["In", 0.2493, 0.503, 0.3707], ["In", 0.5065, 0.2534, 0.3693], ["In", 0.7579, 0.0125, 0.3705], ["In", 0.5025, 0.7563, 0.3704], ["In", 0.756, 0.5035, 0.3702], ["Sb", 0.125, 0.125, 0.3233], ["Sb", 0.375, 0.375, 0.3233], ["Sb", 0.125, 0.625, 0.3233], ["Sb", 0.375, 0.875, 0.3233], ["Sb", 0.625, 0.125, 0.3233], ["Sb", 0.875, 0.375, 0.3233], ["Sb", 0.625, 0.625, 0.3233], ["Sb", 0.875, 0.875, 0.3233], ["In", 0.0, 0.0, 0.2771], ["In", 0.25, 0.25, 0.2771], ["In", 0.0, 0.5, 0.2771], ["In", 0.25, 0.75, 0.2771], ["In", 0.5, 0.0, 0.2771], ["In", 0.75, 0.25, 0.2771], ["In", 0.5, 0.5, 0.2771], ["In", 0.75, 0.75, 0.2771], ["Sb", 0.125, 0.375, 0.231], ["Sb", 0.375, 0.125, 0.231], ["Sb", 0.125, 0.875, 0.231], ["Sb", 0.375, 0.625, 0.231], ["Sb", 0.625, 0.375, 0.231], ["Sb", 0.875, 0.125, 0.231], ["Sb", 0.625, 0.875, 0.231], ["Sb", 0.875, 0.625, 0.231], ["In", 0.0, 0.25, 0.1848], ["In", 0.25, 0.0, 0.1848], ["In", 0.0, 0.75, 0.1848], ["In", 0.25, 0.5, 0.1848], ["In", 0.5, 0.25, 0.1848], ["In", 0.75, 0.0, 0.1848], ["In", 0.5, 0.75, 0.1848], ["In", 0.75, 0.5, 0.1848], ["Sb", 0.125, 0.125, 0.1386], ["Sb", 0.375, 0.375, 0.1386], ["Sb", 0.125, 0.625, 0.1386], ["Sb", 0.375, 0.875, 0.1386], ["Sb", 0.625, 0.125, 0.1386], ["Sb", 0.875, 0.375, 0.1386], ["Sb", 0.625, 0.625, 0.1386], ["Sb", 0.875, 0.875, 0.1386], ["In", 0.9945, 0.005, 0.0934], ["In", 0.25, 0.2515, 0.0921], ["In", 0.9997, 0.4986, 0.0946], ["In", 0.2583, 0.7442, 0.0944], ["In", 0.5024, 0.9961, 0.094], ["In", 0.7567, 0.2463, 0.0926], ["In", 0.4935, 0.5087, 0.0923], ["In", 0.7342, 0.7661, 0.091], ["Sb", 0.1163, 0.3718, 0.0484], ["Sb", 0.3785, 0.1191, 0.0504], ["Sb", 0.1337, 0.8806, 0.0565], ["Sb", 0.3789, 0.6385, 0.0427], ["Sb", 0.6333, 0.3843, 0.0527], ["Sb", 0.878, 0.1265, 0.0419], ["Sb", 0.6107, 0.8923, 0.0384], ["Sb", 0.8728, 0.6338, 0.0555], ["In", 0.0277, 0.2245, 0.9953], ["In", 0.2427, 0.9974, 0.0053], ["In", 0.0134, 0.7477, 0.0155], ["In", 0.2141, 0.5316, 0.0105], ["In", 0.5065, 0.2589, 0.0127], ["In", 0.73, 0.0376, 0.9919], ["In", 0.4493, 0.8022, 0.9916], ["In", 0.7473, 0.5205, 0.0094], ["O", 0.1105, 0.4183, 0.8824], ["O", 0.7267, 0.5448, 0.5564], ["Ta", 0.2343, 0.5782, 0.7015], ["O", 0.8595, 0.6943, 0.876], ["Ta", 0.8831, 0.1268, 0.9046], ["O", 0.2128, 0.5962, 0.8832], ["O", 0.1329, 0.1897, 0.8809], ["O", 0.8824, 0.9769, 0.9131], ["Ta", 0.8951, 0.9116, 0.5322], ["O", 0.243, 0.5872, 0.6481], ["O", 0.7167, 0.1381, 0.5147], ["O", 0.7471, 0.1768, 0.7128], ["O", 0.1489, 0.5359, 0.7428], ["Ta", 0.9978, 0.9295, 0.8762], ["O", 0.993, 0.8305, 0.9146], ["O", 0.4982, 0.6077, 0.7906], ["O", 0.1264, 0.2618, 0.7381], ["Ta", 0.1172, 0.174, 0.6064], ["Ta", 0.8605, 0.5944, 0.9225], ["Ta", 0.2907, 0.2248, 0.9593], ["O", 0.8943, 0.4451, 0.6808], ["Ta", 0.055, 0.5886, 0.7788], ["O", 0.0267, 0.287, 0.603], ["O", 0.5257, 0.5901, 0.8788], ["O", 0.6231, 0.6021, 0.9894], ["Ta", 0.6428, 0.2089, 0.9202], ["Ta", 0.0866, 0.7945, 0.7357], ["O", 0.8926, 0.2581, 0.6557], ["Ta", 0.0716, 0.3067, 0.9098], ["O", 0.3685, 0.9064, 0.4774], ["O", 0.7593, 0.3753, 0.8282], ["O", 0.8084, 0.588, 0.7296], ["O", 0.1995, 0.0552, 0.7101], ["O", 0.9642, 0.0712, 0.8643], ["O", 0.2187, 0.3583, 0.512], ["O", 0.7238, 0.859, 0.8449], ["O", 0.3381, 0.2309, 0.6963], ["Ta", 0.5827, 0.6128, 0.9398], ["Ta", 0.4242, 0.0693, 0.8837], ["O", 0.2516, 0.1868, 0.6299], ["O", 0.0559, 0.4843, 0.6306], ["Ta", 0.3851, 0.1698, 0.6456], ["Ta", 0.6094, 0.9242, 0.8223], ["Ta", 0.3519, 0.4659, 0.5226], ["O", 0.2223, 0.4259, 0.6883], ["O", 0.4148, 0.3592, 0.5583], ["Ta", 0.4058, 0.5022, 0.771], ["O", 0.8592, 0.4305, 0.5973], ["O", 0.8593, 0.8931, 0.4808], ["Ta", 0.1998, 0.2018, 0.8354], ["O", 0.783, 0.7883, 0.7032], ["O", 0.2636, 0.5499, 0.4962], ["Ta", 0.7906, 0.6613, 0.5376], ["Ta", 0.8157, 0.1463, 0.6674], ["O", 0.8651, 0.714, 0.9571], ["O", 0.0011, 0.6652, 0.7267], ["Ta", 0.1036, 0.3458, 0.5412], ["O", 0.028, 0.2323, 0.5217], ["O", 0.2364, 0.3337, 0.8316], ["O", 0.9027, 0.6285, 0.5064], ["O", 0.4212, 0.9067, 0.5609], ["O", 0.8436, 0.021, 0.5609], ["O", 0.8042, 0.8114, 0.5493], ["Ta", 0.2348, 0.9006, 0.9221], ["O", 0.188, 0.1679, 0.9908], ["Ta", 0.5017, 0.0324, 0.5645], ["Ta", 0.8255, 0.7525, 0.8316], ["O", 0.9353, 0.8575, 0.8377], ["O", 0.2262, 0.5243, 0.9526], ["O", 0.2276, 0.1078, 0.7925], ["Ta", 0.9979, 0.2125, 0.7642], ["O", 0.445, 0.067, 0.681], ["O", 0.6452, 0.2348, 0.7888], ["Ta", 0.0207, 0.6799, 0.5414], ["O", 0.5238, 0.2926, 0.8993], ["O", 0.3847, 0.9708, 0.7516], ["O", 0.3672, 0.1296, 0.932], ["Ta", 0.5024, 0.0008, 0.721], ["O", 0.9054, 0.0374, 0.679], ["O", 0.1162, 0.6548, 0.9874], ["O", 0.0195, 0.0826, 0.7423], ["O", 0.0051, 0.0117, 0.5077], ["O", 0.729, 0.4103, 0.7532], ["Ta", 0.2482, 0.3183, 0.7198], ["O", 0.1437, 0.9298, 0.8788], ["O", 0.3218, 0.5219, 0.8125], ["O", 0.3621, 0.5714, 0.7263], ["O", 0.7646, 0.1264, 0.9426], ["O", 0.5002, 0.7275, 0.9442], ["O", 0.2168, 0.3054, 0.9286], ["O", 0.4741, 0.0691, 0.5154], ["O", 0.1866, 0.2039, 0.5595], ["Ta", 0.7295, 0.116, 0.5662], ["Ta", 0.5645, 0.657, 0.834], ["O", 0.9113, 0.6574, 0.5742], ["Ta", 0.1478, 0.6268, 0.9322], ["O", 0.5017, 0.9998, 0.8442], ["O", 0.0626, 0.068, 0.5802], ["O", 0.1631, 0.9841, 0.9531], ["Ta", 0.8657, 0.7161, 0.7409], ["O", 0.4192, 0.0758, 0.6066], ["Ta", 0.1122, 0.1065, 0.5235], ["O", 0.5665, 0.4244, 0.8385], ["O", 0.6225, 0.3366, 0.5328], ["O", 0.1923, 0.7129, 0.7082], ["O", 0.3342, 0.1478, 0.8549], ["Ta", 0.8578, 0.4474, 0.7321], ["O", 0.1751, 0.3982, 0.5848], ["O", 0.0789, 0.1187, 0.6557], ["Ta", 0.1926, 0.533, 0.6015], ["O", 0.8347, 0.5067, 0.962], ["O", 0.356, 0.4367, 0.8795], ["O", 0.8597, 0.1645, 0.7815], ["O", 0.9469, 0.8862, 0.9932], ["O", 0.6035, 0.2052, 0.9705], ["O", 0.7462, 0.903, 0.9619], ["O", 0.8602, 0.4805, 0.886], ["O", 0.4675, 0.2712, 0.628], ["Ta", 0.6422, 0.3725, 0.7938], ["O", 0.7686, 0.9926, 0.7406], ["O", 0.7753, 0.2501, 0.5756], ["O", 0.0831, 0.6579, 0.4917], ["O", 0.6316, 0.3973, 0.5998], ["O", 0.3767, 0.3116, 0.9847], ["Ta", 0.7295, 0.1251, 0.7658], ["O", 0.0641, 0.2246, 0.8102], ["O", 0.1162, 0.5273, 0.8199], ["O", 0.9334, 0.2798, 0.8857], ["O", 0.1697, 0.898, 0.7638], ["O", 0.3862, 0.3732, 0.4776], ["O", 0.4721, 0.5307, 0.511], ["Ta", 0.7481, 0.3959, 0.5607], ["Ta", 0.8767, 0.8556, 0.9505], ["O", 0.5208, 0.4159, 0.7669], ["O", 0.7098, 0.626, 0.9173], ["O", 0.2053, 0.7623, 0.9282], ["O", 0.1826, 0.1438, 0.481], ["O", 0.584, 0.893, 0.7707], ["Ta", 0.2251, 0.4812, 0.8529], ["O", 0.6347, 0.99, 0.5698], ["Ta", 0.314, 0.8989, 0.5249], ["O", 0.5341, 0.7926, 0.8377], ["O", 0.809, 0.3776, 0.5138], ["O", 0.7609, 0.788, 0.7742], ["O", 0.9238, 0.3139, 0.7394], ["Ta", 0.7027, 0.873, 0.7339], ["O", 0.0316, 0.3475, 0.957], ["O", 0.9094, 0.6754, 0.7945], ["O", 0.5596, 0.0995, 0.9034], ["O", 0.2179, 0.9984, 0.5346], ["O", 0.9831, 0.1604, 0.9398], ["O", 0.0824, 0.8918, 0.6912], ["O", 0.9542, 0.841, 0.746], ["Ta", 0.4942, 0.4279, 0.8862], ["O", 0.3305, 0.8922, 0.9711], ["O", 0.7628, 0.1952, 0.8795], ["O", 0.1221, 0.6358, 0.5756], ["O", 0.7031, 0.653, 0.8283], ["O", 0.1115, 0.7216, 0.7827], ["O", 0.3096, 0.5349, 0.5722], ["O", 0.7373, 0.1079, 0.6275], ["O", 0.6901, 0.0393, 0.8075], ["O", 0.0111, 0.5967, 0.9219], ["O", 0.0104, 0.8232, 0.5432], ["O", 0.7065, 0.3505, 0.9147], ["Ta", 0.2467, 0.011, 0.7551], ["Ta", 0.0471, 0.0284, 0.6934], ["Ta", 0.8059, 0.3529, 0.8768], ["O", 0.5766, 0.1701, 0.5742], ["O", 0.5807, 0.0938, 0.7436], ["Ta", 0.9495, 0.3925, 0.6333], ["O", 0.2505, 0.775, 0.5243], ["O", 0.9489, 0.4895, 0.7694], ["O", 0.5916, 0.9035, 0.6992], ["O", 0.356, 0.9491, 0.8964], ["O", 0.3233, 0.3804, 0.7575], ["Ta", 0.5359, 0.3127, 0.5776], ["O", 0.522, 0.4791, 0.9357], ["O", 0.7069, 0.6973, 0.4977], ["O", 0.0315, 0.4609, 0.5256]]}, "structure_after_r2scan": {"lattice_angstrom": [[13.113, 0.0, 0.0], [0.0, 13.113, 0.0], [0.0, 0.0, 35.485]], "sites_fractional": [["In", 0.9751, 0.9794, 0.4454], ["In", 0.2568, 0.2662, 0.4564], ["In", 0.006, 0.512, 0.4716], ["In", 0.2271, 0.6781, 0.472], ["In", 0.4741, 0.0018, 0.4556], ["In", 0.7135, 0.2675, 0.4824], ["In", 0.4799, 0.477, 0.4495], ["In", 0.7618, 0.7676, 0.4523], ["Sb", 0.113, 0.3837, 0.4168], ["Sb", 0.3675, 0.1328, 0.4096], ["Sb", 0.1329, 0.8549, 0.4198], ["Sb", 0.3693, 0.6309, 0.4133], ["Sb", 0.6352, 0.3663, 0.4169], ["Sb", 0.8596, 0.1432, 0.4206], ["Sb", 0.6218, 0.8889, 0.4147], ["Sb", 0.8824, 0.6222, 0.4153], ["In", 0.9959, 0.2475, 0.3713], ["In", 0.2413, 0.9909, 0.3707], ["In", 0.0038, 0.7512, 0.3692], ["In", 0.2458, 0.4991, 0.3698], ["In", 0.5042, 0.251, 0.3686], ["In", 0.7569, 0.0108, 0.37], ["In", 0.5015, 0.7542, 0.3697], ["In", 0.7544, 0.5021, 0.3699], ["Sb", 0.125, 0.125, 0.3233], ["Sb", 0.375, 0.375, 0.3233], ["Sb", 0.125, 0.625, 0.3233], ["Sb", 0.375, 0.875, 0.3233], ["Sb", 0.625, 0.125, 0.3233], ["Sb", 0.875, 0.375, 0.3233], ["Sb", 0.625, 0.625, 0.3233], ["Sb", 0.875, 0.875, 0.3233], ["In", 0.0, 0.0, 0.2771], ["In", 0.25, 0.25, 0.2771], ["In", 0.0, 0.5, 0.2771], ["In", 0.25, 0.75, 0.2771], ["In", 0.5, 0.0, 0.2771], ["In", 0.75, 0.25, 0.2771], ["In", 0.5, 0.5, 0.2771], ["In", 0.75, 0.75, 0.2771], ["Sb", 0.125, 0.375, 0.231], ["Sb", 0.375, 0.125, 0.231], ["Sb", 0.125, 0.875, 0.231], ["Sb", 0.375, 0.625, 0.231], ["Sb", 0.625, 0.375, 0.231], ["Sb", 0.875, 0.125, 0.231], ["Sb", 0.625, 0.875, 0.231], ["Sb", 0.875, 0.625, 0.231], ["In", 0.0, 0.25, 0.1848], ["In", 0.25, 0.0, 0.1848], ["In", 0.0, 0.75, 0.1848], ["In", 0.25, 0.5, 0.1848], ["In", 0.5, 0.25, 0.1848], ["In", 0.75, 0.0, 0.1848], ["In", 0.5, 0.75, 0.1848], ["In", 0.75, 0.5, 0.1848], ["Sb", 0.125, 0.125, 0.1386], ["Sb", 0.375, 0.375, 0.1386], ["Sb", 0.125, 0.625, 0.1386], ["Sb", 0.375, 0.875, 0.1386], ["Sb", 0.625, 0.125, 0.1386], ["Sb", 0.875, 0.375, 0.1386], ["Sb", 0.625, 0.625, 0.1386], ["Sb", 0.875, 0.875, 0.1386], ["In", 0.9953, 0.0032, 0.0926], ["In", 0.2545, 0.2469, 0.0916], ["In", 0.0033, 0.4936, 0.0943], ["In", 0.2641, 0.7388, 0.0946], ["In", 0.5069, 0.9911, 0.0931], ["In", 0.7602, 0.2421, 0.0917], ["In", 0.4999, 0.5015, 0.0916], ["In", 0.7402, 0.7598, 0.0904], ["Sb", 0.1182, 0.3635, 0.0467], ["Sb", 0.3803, 0.1112, 0.0478], ["Sb", 0.1396, 0.8777, 0.0563], ["Sb", 0.3813, 0.63, 0.0411], ["Sb", 0.6337, 0.3734, 0.0489], ["Sb", 0.8779, 0.1186, 0.0387], ["Sb", 0.613, 0.8826, 0.0367], ["Sb", 0.8772, 0.6265, 0.0528], ["In", 0.0336, 0.2134, 0.9936], ["In", 0.2475, 0.9841, 0.0018], ["In", 0.0266, 0.7387, 0.0162], ["In", 0.2185, 0.5205, 0.009], ["In", 0.5127, 0.242, 0.0075], ["In", 0.7277, 0.0258, 0.9888], ["In", 0.4557, 0.787, 0.989], ["In", 0.7524, 0.5095, 0.0071], ["O", 0.1092, 0.3892, 0.8766], ["O", 0.7213, 0.5363, 0.5575], ["Ta", 0.2347, 0.5492, 0.6972], ["O", 0.8607, 0.6657, 0.871], ["Ta", 0.8877, 0.107, 0.9011], ["O", 0.2088, 0.5688, 0.8806], ["O", 0.1357, 0.1614, 0.8763], ["O", 0.8946, 0.9594, 0.9134], ["Ta", 0.8964, 0.9021, 0.53], ["O", 0.2507, 0.5574, 0.6437], ["O", 0.716, 0.1292, 0.5104], ["O", 0.748, 0.1511, 0.7094], ["O", 0.1486, 0.5111, 0.7388], ["Ta", 0.9967, 0.904, 0.8737], ["O", 0.9846, 0.8019, 0.9106], ["O", 0.5018, 0.5741, 0.7833], ["O", 0.1183, 0.2352, 0.7328], ["Ta", 0.1154, 0.1493, 0.6028], ["Ta", 0.8596, 0.5729, 0.9198], ["Ta", 0.2963, 0.2032, 0.9549], ["O", 0.8956, 0.419, 0.6778], ["Ta", 0.0553, 0.5651, 0.7748], ["O", 0.0263, 0.2671, 0.5976], ["O", 0.5233, 0.5721, 0.8758], ["O", 0.6263, 0.5846, 0.9851], ["Ta", 0.6478, 0.188, 0.9153], ["Ta", 0.0876, 0.7685, 0.7289], ["O", 0.8927, 0.2338, 0.6511], ["Ta", 0.0745, 0.279, 0.9067], ["O", 0.3708, 0.8877, 0.4717], ["O", 0.7572, 0.3515, 0.8253], ["O", 0.808, 0.5622, 0.7249], ["O", 0.1996, 0.0314, 0.7059], ["O", 0.9584, 0.0448, 0.8597], ["O", 0.2174, 0.3387, 0.5096], ["O", 0.723, 0.829, 0.8413], ["O", 0.3309, 0.2082, 0.6903], ["Ta", 0.5824, 0.5945, 0.9362], ["Ta", 0.4252, 0.0443, 0.8795], ["O", 0.2525, 0.1456, 0.6242], ["O", 0.0532, 0.4623, 0.6263], ["Ta", 0.3847, 0.1428, 0.6418], ["Ta", 0.6083, 0.8906, 0.8177], ["Ta", 0.3443, 0.4519, 0.5173], ["O", 0.2127, 0.3993, 0.6838], ["O", 0.4102, 0.3455, 0.5529], ["Ta", 0.4026, 0.4719, 0.7671], ["O", 0.8553, 0.413, 0.595], ["O", 0.8611, 0.8828, 0.4784], ["Ta", 0.2016, 0.1762, 0.8311], ["O", 0.7818, 0.76, 0.6986], ["O", 0.2534, 0.5305, 0.4893], ["Ta", 0.7874, 0.6521, 0.5388], ["Ta", 0.8155, 0.1224, 0.6635], ["O", 0.8528, 0.6939, 0.9524], ["O", 0.0004, 0.6391, 0.7215], ["Ta", 0.1034, 0.3253, 0.54], ["O", 0.031, 0.2147, 0.518], ["O", 0.2386, 0.308, 0.8271], ["O", 0.9002, 0.6119, 0.509], ["O", 0.4288, 0.8845, 0.5556], ["O", 0.8454, 0.0158, 0.5564], ["O", 0.8032, 0.8048, 0.5468], ["Ta", 0.2372, 0.8783, 0.9203], ["O", 0.1916, 0.1515, 0.9867], ["Ta", 0.504, 0.0121, 0.5601], ["Ta", 0.8275, 0.7265, 0.8275], ["O", 0.9349, 0.8317, 0.8341], ["O", 0.2249, 0.5034, 0.9508], ["O", 0.2265, 0.0817, 0.7881], ["Ta", 0.9941, 0.1848, 0.7613], ["O", 0.4465, 0.0447, 0.678], ["O", 0.6486, 0.2102, 0.7855], ["Ta", 0.0168, 0.6708, 0.5426], ["O", 0.5328, 0.277, 0.8935], ["O", 0.3833, 0.9444, 0.7461], ["O", 0.3695, 0.1049, 0.9273], ["Ta", 0.5039, 0.9745, 0.7174], ["O", 0.9062, 0.0128, 0.673], ["O", 0.1186, 0.6411, 0.9848], ["O", 0.0168, 0.056, 0.738], ["O", 0.008, 0.9979, 0.5043], ["O", 0.7242, 0.3889, 0.75], ["Ta", 0.2405, 0.2917, 0.7153], ["O", 0.1409, 0.9054, 0.8771], ["O", 0.3206, 0.4956, 0.8083], ["O", 0.3622, 0.5433, 0.7218], ["O", 0.7703, 0.1063, 0.9383], ["O", 0.5045, 0.7125, 0.941], ["O", 0.2207, 0.2795, 0.9232], ["O", 0.4664, 0.0504, 0.512], ["O", 0.1869, 0.1829, 0.5563], ["Ta", 0.7277, 0.1051, 0.5619], ["Ta", 0.5686, 0.6177, 0.8278], ["O", 0.9057, 0.6548, 0.5754], ["Ta", 0.1467, 0.6056, 0.9303], ["O", 0.5053, 0.9652, 0.8417], ["O", 0.0621, 0.0446, 0.5768], ["O", 0.1633, 0.9615, 0.9508], ["Ta", 0.8655, 0.6906, 0.7361], ["O", 0.4272, 0.049, 0.604], ["Ta", 0.1182, 0.0889, 0.5188], ["O", 0.5703, 0.4209, 0.8343], ["O", 0.6171, 0.3264, 0.5298], ["O", 0.1898, 0.6844, 0.7012], ["O", 0.3393, 0.1214, 0.8494], ["Ta", 0.8562, 0.4219, 0.7286], ["O", 0.1813, 0.3745, 0.5836], ["O", 0.0771, 0.1023, 0.6532], ["Ta", 0.1904, 0.5117, 0.5981], ["O", 0.8357, 0.4848, 0.9592], ["O", 0.357, 0.4139, 0.8753], ["O", 0.8588, 0.1333, 0.7784], ["O", 0.9468, 0.8618, 0.991], ["O", 0.6094, 0.1767, 0.9664], ["O", 0.7467, 0.8905, 0.9584], ["O", 0.8631, 0.459, 0.8826], ["O", 0.4595, 0.2492, 0.6229], ["Ta", 0.6412, 0.3489, 0.7903], ["O", 0.7684, 0.9665, 0.7347], ["O", 0.768, 0.2397, 0.5726], ["O", 0.078, 0.6474, 0.4923], ["O", 0.6205, 0.3826, 0.597], ["O", 0.3853, 0.2924, 0.977], ["Ta", 0.7274, 0.098, 0.7622], ["O", 0.0651, 0.1994, 0.8059], ["O", 0.1182, 0.5045, 0.8155], ["O", 0.936, 0.257, 0.8807], ["O", 0.1691, 0.8713, 0.7571], ["O", 0.3812, 0.3627, 0.4714], ["O", 0.4624, 0.5202, 0.5061], ["Ta", 0.739, 0.3871, 0.5595], ["Ta", 0.8746, 0.8354, 0.9486], ["O", 0.513, 0.3774, 0.7656], ["O", 0.7083, 0.5975, 0.9122], ["O", 0.207, 0.7397, 0.9242], ["O", 0.1772, 0.1274, 0.4745], ["O", 0.5822, 0.8675, 0.7647], ["Ta", 0.2239, 0.4552, 0.8501], ["O", 0.6391, 0.9755, 0.5631], ["Ta", 0.3208, 0.8822, 0.52], ["O", 0.5394, 0.7545, 0.8277], ["O", 0.8011, 0.3735, 0.5125], ["O", 0.7634, 0.7645, 0.7697], ["O", 0.9173, 0.2866, 0.7374], ["Ta", 0.7019, 0.8473, 0.7287], ["O", 0.0381, 0.3302, 0.9527], ["O", 0.9124, 0.6505, 0.7894], ["O", 0.5611, 0.0829, 0.8969], ["O", 0.2249, 0.9839, 0.5288], ["O", 0.992, 0.1464, 0.9343], ["O", 0.0844, 0.8689, 0.6851], ["O", 0.9547, 0.8154, 0.7385], ["Ta", 0.4958, 0.4123, 0.8829], ["O", 0.334, 0.8742, 0.9674], ["O", 0.7642, 0.1735, 0.8754], ["O", 0.1164, 0.6204, 0.5757], ["O", 0.7071, 0.6228, 0.8223], ["O", 0.1135, 0.6971, 0.7762], ["O", 0.3005, 0.5222, 0.5656], ["O", 0.7359, 0.0903, 0.6233], ["O", 0.6888, 0.0068, 0.8019], ["O", 0.0101, 0.5749, 0.9202], ["O", 0.0109, 0.814, 0.5425], ["O", 0.7119, 0.3288, 0.912], ["Ta", 0.2465, 0.9852, 0.7506], ["Ta", 0.047, 0.0051, 0.6891], ["Ta", 0.8094, 0.3323, 0.8734], ["O", 0.5725, 0.1546, 0.5686], ["O", 0.5801, 0.0695, 0.7399], ["Ta", 0.9479, 0.3696, 0.6294], ["O", 0.2557, 0.7597, 0.5211], ["O", 0.9508, 0.4641, 0.7642], ["O", 0.5929, 0.8802, 0.6936], ["O", 0.3539, 0.9251, 0.8915], ["O", 0.3167, 0.3523, 0.7528], ["Ta", 0.528, 0.2961, 0.5736], ["O", 0.5191, 0.461, 0.9327], ["O", 0.7082, 0.6851, 0.4972], ["O", 0.0329, 0.4415, 0.5251]]}, "definitions": "The barrier for holes is the channel's valence edge less the insulator's, and that for electrons is the insulator's conduction edge less the channel's. By our own rule, the glass's valence edge passes over one filled level for every 20 anions, which in oxides usually puts it 0.2 to 0.7 eV under the highest, and with nitrogen can put it further. Its conduction edge passes over up to as many empty levels that are spread over fewer than ten atoms.", "notes_on_the_results": {"caveats": ["The channel has next to no gap in this calculation, and any that the real one has would lower the barrier for electrons."]}, "run_times": ["r²SCAN and HSE06 on the channel's crystal in our DFT code (8 atoms): 59 s on 16 vCPUs (AMD EPYC).", "melt, quench and vibrations of the glass with PET-MAD, 6 runs (98 atoms): 900 to 1,981 s each on 4 vCPUs (AMD EPYC, Intel Xeon).", "r²SCAN relaxation of the glass in our DFT code, 6 runs (98 atoms): 135 to 507 s each on 16 vCPUs (AMD EPYC, Intel Xeon).", "levels of the glass in our DFT code, once with HSE06 and twice with dielectric-dependent PBE0, 6 runs (98 atoms): 205 to 414 s each on 16 vCPUs (AMD EPYC).", "melt and quench of the insulator on the channel with PET-MAD, 10 runs (268 atoms): 643 to 1,866 s each on 16 vCPUs (AMD EPYC, Intel Xeon).", "r²SCAN relaxation of the stack in our DFT code, 10 runs (268 atoms): 347 to 1,043 s each on 16 vCPUs (AMD EPYC, Intel Xeon)."]}